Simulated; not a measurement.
{"formula": "Sr5Ti2N6", "space_group": "C2/c", "property": "point defect", "of": {"defect": "S on N's site", "site": ["N", "8f", 0.2121, 0.1044, 0.4266]}, "method": {"name": "HSE06 supercell at one k-point, with the atoms held where r²SCAN left them after a search in PBEsol, and corrected for its size", "program": "VASP 6.6.1, with our DFT code for the band gap and the permittivities, and pydefect 0.10.1 for the correction"}, "notes": ["Only the nearest neighbours are listed, so longer bonds may be left out.", "The remaining notes are on the crystal's structure and ground state.", "The gap in r²SCAN is typically 20 to 30% too narrow, by our tests."], "caution": "Some of these results are doubtful; see the notes after them.", "values": {"host_band_gap_eV": 2.59, "stable_charges": null, "transition_levels": [{"charges": "+1/0", "above_valence_band_eV": null, "below_conduction_band_eV": null}, {"charges": "0/-1", "above_valence_band_eV": null, "below_conduction_band_eV": null}]}, "structure": {"cell": {"a": 10.581, "b": 6.826, "c": 13.593, "beta": 101.83}, "sites": [["Sr", "4e", 0, 0.1426, 0.25], ["Sr", "8f", 0.0402, 0.2371, 0.0012], ["Sr", "8f", 0.1559, 0.3812, 0.7213], ["Ti", "8f", 0.224, 0.3905, 0.4285], ["N", "8f", 0.0555, 0.4847, 0.3761], ["N", "8f", 0.1479, 0.0261, 0.6444], ["N", "8f", 0.2121, 0.1044, 0.4266]], "relaxed_in": "r²SCAN", "starting_structure": "a calculated one from the Materials Project"}, "ground_state": {"method": "r²SCAN", "program": "our DFT code", "energy_above_hull_meV_per_atom": 35, "magnetic_order": "none"}, "notes_on_the_results": {"notes": ["Charges from +1 to −1 were calculated, in a supercell of 78 atoms whose images lie 10.6 Å apart. There, at one mean-value k-point, away from Γ, VASP relaxed 13 defect structures with PBEsol, and then, with r²SCAN, the best at each charge that the defect held. A relaxation stops, often at its first step in the second functional, once it is predicted to gain under 4 meV more in the first or 8 meV in the second, and that gain is counted. One that runs out of steps may have up to 50 meV left. The size correction (after Kumagai and Oba) uses a static permittivity of 15.0 to 19.2 by axis. Of three sites it is on the one that is lowest at a charge of +1, by 0.14 and 0.25 eV in PBEsol. Its other charges were started only there, and on another site its levels may differ.", "VASP then ran HSE06 on four of the defect's structures and on the perfect cell, with the atoms held. Those are the states that were stable in r²SCAN or might become so, and the hybrid hasn't tested any other charge. The valence-band top is the perfect cell's highest level, moved by r²SCAN's step from its k-point to the true top, and the gap of 2.6 eV is HSE06's by our DFT code.", "As the Fermi level rises through the gap, the defect's charge seems to go from +1 to 0, then −1. (+1/0) isn't settled: at a charge of 0, the study in r²SCAN, with self-interaction taken out, traps its electron, and the hybrid binds it less than that study does, and by under 0.6 eV if at all, on a structure from that study. Whatever that state's energy, the charges +1 and −1 cross 2.27 eV above the valence-band top and 0.32 eV below the conduction-band bottom, so the donor level is at least that deep. (0/−1) isn't settled: at a charge of 0, the study in r²SCAN, with self-interaction taken out, traps its electron, and the hybrid binds it less than that study does, and by under 0.6 eV if at all, on a structure from that study. The charge of −1 may not be stable at all, since the state at a charge of 0 may lie lower.", "Counting from the valence-band top, the study from r²SCAN's energies, in the same gap, has (+1/0) at 1.68 eV. That study's energy at a charge of 0 isn't plain r²SCAN's, whose self-interaction tends to spread a carrier. The trapped electron's energy is taken from its orbital, as calculated in the same structure without that carrier.", "At a charge of +1, it has 2 Ti at 2.39 to 2.54 Å and 3 Sr at 2.93 to 3.11 Å, where N had 2 Ti at 1.95 Å and 3 Sr at 2.67 to 3.24 Å, and lies 0.6 Å off the site. At a charge of −1, it has 1 Ti at 2.41 Å and 5 Sr at 2.86 to 3.12 Å, where N had 2 Ti at 1.95 Å and 2 Sr at 2.67 to 2.94 Å (of which 1 Ti is now 3.56 Å away), and lies 1.1 Å off the site.", "With self-interaction taken out, the study in r²SCAN traps an electron 0.91 eV from the conduction-band bottom, at a charge of 0. Methods can differ by half an eV or more on such a carrier, even on one structure.", "These further numbers aren't settled. A state at a charge of 0 isn't counted, since a carrier is bound less than in r²SCAN with its self-interaction taken out. If it is counted, then by HSE06's own states, at +1, 0 and −1, (+1/0) lies 0.57 eV below the conduction-band bottom, and (0/−1) lies 0.07 eV below the conduction-band bottom.", "No starting structure put a second electron into the first one's distortion, so a state with two may lie lower than any here, which would deepen its level or add one.", "HSE06 often makes so wide a gap too narrow, by a few tenths of an eV or, in the widest, by over 2 eV, so levels may lie further from one edge or both than is given, and one just inside the true gap may be missed.", "The remaining notes are on the crystal's structure and ground state.", "The crystal lies 35 meV per atom above another structure of this formula, one built by analogy with a form of Ba₅Ti₂N₆, in space group P-1."], "on_the_method": {"known_error": "Twenty donors' levels were 0.13 eV from measured ones on average, but the eight deeper than 0.1 eV were 0.3 off and the worst 1.2."}}, "run_times": {"this_property": ["Our DFT code, r²SCAN single point (26 atoms, 24 k-points): 22 s on 4 vCPUs (Intel Xeon).", "Our DFT code, HSE06 single point with band energies (26 atoms, 30 k-points, bands at 1 k-point): 3.3 min on 32 vCPUs (Intel Xeon).", "Our DFT code, r²SCAN single point with band energies (26 atoms, 42 k-points, bands at 4 k-points): 16 s on 16 vCPUs (Intel Xeon).", "Our DFT code, r²SCAN DFPT Γ-point phonons, permittivity and Born charges with their ground state (26 atoms, 32 k-points, further k-points of its own for the field's response): 3.8 min on 16 vCPUs (Intel Xeon).", "pydefect, finite-size charge corrections, 19 runs: 2 to 4 s each on 4 vCPUs, summing to 44 s.", "Its runs, timed or not, include those on the perfect crystal, and the semilocal search for the defect's structures."]}}